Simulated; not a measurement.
{"formula": "TiIrAu", "space_group": "C2/m", "property": "Mössbauer parameters", "of": {"nucleus": "193Ir"}, "method": {"name": "r²SCAN", "program": "dft", "known_error": "These runs use's own PAW data, which differ from the ground state's."}, "notes": ["Spin–orbit coupling is left out, which can move the gradients at and beside Ir and Au. In our tests it moved some heavy elements' by next to nothing, and Bi's in Bi₂Se₃ by over half."], "structure": {"cell": {"a": 9.579, "b": 2.95, "c": 7.245, "beta": 111.87}, "sites": [["Ti", "4i", 0.0126, 0, 0.2412], ["Ir", "4i", 0.351, 0, 0.9563], ["Au", "4i", 0.3377, 0, 0.4075]], "relaxed_in": "r²SCAN", "starting_structure": "a calculated one from the Alexandria database"}, "values": {"sites": {"Ir": {"isomer_shift_mm_per_s": 0.85, "quadrupole_splitting_mm_per_s": -2.36, "Vzz_1e21_V_per_m2": -15.3, "asymmetry": 0.06, "Vzz_axis": "at 77° to its shortest bond (to Ti)"}}}, "ground_state": {"method": "r²SCAN", "program": "dft", "energy_above_hull_meV_per_atom": 83, "magnetic_order": "none"}, "notes_on_the_results": {"notes": ["The parameters are for atoms at rest. Velocities are for the γ ray of 73 keV. The splitting has the sign of eQVzz, for the ground level's tabulated quadrupole moment Q of +751 mb (Stone, IAEA, INDC(NDS)-0833, 2021).", "By Löwdin's projections in the DFT code, Ir's d orbitals hold 7.97 electrons, and dxy + dx²−y² − (dxz + dyz)/2 − dz² is +0.08, with z along the axis of Vzz. These counts move charge from anions to cations, so they compare only between sites with like neighbours, and to about 0.03 electron. A positive imbalance makes Vzz more positive, but uneven p orbitals, which aren't counted, often outweigh it.", "The isomer shift is against Ir metal, from the density at the nucleus by a straight line that is fitted to the measured shifts of 7 sites. So few sites make the known error itself unsure, and five of them are complex ions, which we calculated in salts of our own choice."]}, "run_times": {"this_property": ["r²SCAN single point with electric field gradients (6 atoms, 4,200 k-points): 54 s on 16 vCPUs (Intel Xeon).", "r²SCAN single point with electric field gradients on a coarser k-mesh as a check (6 atoms, 2,100 k-points): 2.4 min on 4 vCPUs (Intel Xeon).", "r²SCAN single point (6 atoms, 960 k-points): 46 s on 4 vCPUs (Intel Xeon).", "Together these used 27 vCPU-minutes."]}}